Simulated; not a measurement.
{"formula": "K2MnPO3F4", "space_group": "P2_1/c", "property": "Bader charges", "method": {"name": "r²SCAN+U (U = 1.7 eV on Mn), with Bader's analysis of the density", "program": "our DFT code", "known_error": "In our tests on over 100 crystals, our DFT code's and VASP's mean charges of an element differed by 0.01 e in the median, and by about 0.3 e at most, in perchlorates, where our DFT code's match a calculation with all the electrons."}, "notes": ["Sites are numbered by element in the order of the structure's list, and are given only where an element's atoms differ by 0.05 e or more.", "A Bader charge is not an oxidation state: in a salt it's usually smaller, and in an alloy it also counts how the atoms share the space.", "Our own script averages the atoms' charges, and gives any maximum of the density on a bond between two like atoms of a non-metal or metalloid to those atoms.", "The remaining notes are on the crystal's structure and ground state.", "In our tests on five chlorides and bromides, the gap in r²SCAN with a U was up to 1.5 eV too narrow. We have tested no fluoride, whose gap may be several eV too narrow.", "r²SCAN+U can choose the wrong magnetic order, or give one to a crystal that really has none."], "caution": "The crystal's structure or ground state is in some doubt; see the notes after the results.", "structure": {"cell": {"a": 6.78, "b": 7.499, "c": 13.894, "beta": 104.52}, "sites": [["K", "4e", 0.1038, 0.3405, 0.2538], ["K", "4e", 0.4897, 0.251, 0.558], ["Mn", "2a", 0, 0, 0], ["Mn", "2c", 0, 0, 0.5], ["P", "4e", 0.2911, 0.7393, 0.154], ["O", "4e", 0.1468, 0.6026, 0.6259], ["O", "4e", 0.2675, 0.5997, 0.0715], ["O", "4e", 0.3015, 0.6721, 0.2557], ["F", "4e", 0.1134, 0.0558, 0.3964], ["F", "4e", 0.0943, 0.254, 0.0667], ["F", "4e", 0.2332, 0.5026, 0.4546], ["F", "4e", 0.4917, 0.1809, 0.8463]], "relaxed_in": "r²SCAN+U (U = 1.7 eV on Mn)", "starting_structure": "a measured one from the Crystallography Open Database"}, "values": {"mean_charges_e": {"K": 0.91, "Mn": 2.01, "P": 3.88, "O": -1.52, "F": -0.79}, "charges_of_unlike_sites_e": {"O1": -1.5, "O2": -1.51, "O3": -1.55, "F1": -0.74, "F2": -0.82, "F3": -0.74, "F4": -0.85}, "mean_basin_volumes_Å3": {"K": 20.4, "Mn": 7.6, "P": 2.8, "O": 17.2, "F": 15.7}}, "ground_state": {"method": "r²SCAN+U", "program": "our DFT code", "energy_above_hull_meV_per_atom": 0, "magnetic_order": "antiferromagnetic"}, "notes_on_the_results": {"notes": ["The basins leave out 3% of the cell, where the density is under 0.001 electrons per bohr³.", "The remaining notes are on the crystal's structure and ground state.", "The crystal's relaxation moved far from the starting structure."]}, "run_times": {"this_property": ["Our DFT code, r²SCAN+U single point with Bader charges (44 atoms, 75 k-points, spin-polarised): 3.1 min on 16 vCPUs (AMD EPYC)."]}}